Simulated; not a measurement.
{"formula": "TlS3Br", "space_group": "P-1", "property": "spin–orbit splittings at the band edges", "method": {"name": "r²SCAN with spin–orbit coupling", "program": "dft", "known_error": "In our tests on 11 semiconductors with no atom heavier than tellurium, r²SCAN's split-off energies were typically 5% under the measured ones (in Carrier and Wei, arXiv:cond-mat/0403409), while its gaps are usually too narrow, and its spin splittings have had only one test against measurement (Sakano et al., arXiv:1205.3005)."}, "notes": ["The bands, and so the gap, were made self-consistent with spin–orbit coupling, with no atom moved.", "The crystal has an inversion, which with time reversal keeps every level twofold, so no band's spins are split.", "Coordinates of k are in the reciprocal axes of the conventional cell.", "The remaining notes are on the crystal's structure and ground state.", "Without spin–orbit coupling, the gap in r²SCAN+rVV10 of a halide of Tl or Pb is typically about 10% too narrow."], "caution": "The crystal's structure or ground state is in some doubt; see the notes after the results.", "values": {"r²SCAN_gap_without_the_coupling_eV": 1.79, "r²SCAN_gap_with_the_coupling_eV": 1.79, "valence_top_at": "near k = (0, 0.46, −0.58)", "conduction_bottom_at": "near k = (0.44, −0.03, 0.25)", "valence_spin_splitting_meV": 0, "valence_spin_splitting_coefficient_α_eV_Å": 0, "conduction_spin_splitting_meV": 0, "conduction_spin_splitting_coefficient_α_eV_Å": 0}, "structure": {"cell": {"a": 4.392, "b": 4.667, "c": 14.084, "alpha": 95.44, "beta": 82.48, "gamma": 90.75}, "sites": [["Tl", "2i", 0.2984, 0.2124, 0.3699], ["S", "2i", 0.2335, 0.6535, 0.0796], ["S", "2i", 0.1201, 1.0691, 0.8637], ["S", "2i", 0.5232, 0.6634, 0.1846], ["Br", "2i", 0.2099, 0.2734, 0.5935]], "relaxed_in": "r²SCAN+rVV10", "starting_structure": "a calculated one from the Alexandria database"}, "ground_state": {"method": "r²SCAN+rVV10", "program": "dft", "energy_above_hull_meV_per_atom": 35, "magnetic_order": "none"}, "notes_on_the_results": {"notes": ["Without the coupling, neither edge is a threefold level that lies clear of the other bands, so no split-off energy is given.", "The remaining notes are on the crystal's structure and ground state.", "The crystal's relaxation moved far from the starting structure."]}, "run_times": {"this_property": ["r²SCAN single point (10 atoms, 36 k-points): 8 s on 4 vCPUs (Intel Xeon).", "r²SCAN single point (10 atoms, 160 k-points): 6 s on 16 vCPUs (AMD EPYC).", "r²SCAN single point with band energies, 2 runs (10 atoms, 36 k-points): 4 s (bands at 60 k-points) and 8 s (bands at 135 k-points) on 16 vCPUs (AMD EPYC).", "r²SCAN single point with band energies, 2 runs (10 atoms, 36 k-points): 10 s (bands at 25 k-points) and 15 s (bands at 46 k-points) on 4 vCPUs (Intel Xeon).", "r²SCAN+SOC single point with band energies (10 atoms, 36 k-points, with a search for the band edges over many further k-points): 19 s on 16 vCPUs (AMD EPYC).", "Together these used 12 vCPU-minutes."]}}